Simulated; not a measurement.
{"formula": "NaRhO2", "space_group": "R-3m", "property": "Seebeck coefficient against doping and temperature", "of": {"carriers": "holes"}, "method": {"name": "Boltzmann equation at a constant relaxation time, on HSE06's bands with spin–orbit coupling, as our own script fitted them to its levels and r²SCAN's", "program": "The DFT code and BoltzTraP2 26.3.1", "known_error": "In our only tests with gaps over 1 eV in r²SCAN, on three oxides and TiCoSb, whose gaps reach 2.2 eV, it fell short of all 14 measured coefficients, typically by a third."}, "notes": ["BoltzTraP2 interpolated the bands from 297 k-points that symmetry leaves distinct, and misses further points near the edges by about 1 meV.", "Each mass is that of one parabolic band with as many holes and the same conductivity or Seebeck coefficient.", "The values without an axis are for grains of all orientations side by side.", "While one sign of carrier conducts, the coefficient depends on how the relaxation time changes with energy, and not on its length. The second set of values has scattering in proportion to the density of states, which in doped crystals missed measurements by more, nearly always falling short, and sometimes had the wrong sign.", "Doping only moves the Fermi level in the static crystal's bands, which is crude at 10²¹ per cm³. Phonon drag and polarons are left out, and whether the crystal can be so doped or so heated isn't calculated.", "The remaining notes are on the crystal's structure and ground state.", "In our tests on compounds of Rh, Ir, Pd, Pt or Au with oxygen or a halogen, the gap in r²SCAN was typically 30 to 50% narrower than HSE06's, which may itself be too wide."], "caution": "Some of these results are doubtful; see the notes after them.", "values": {"net_doping_per_cm3": [1e+18, 1e+19, 1e+20, 1e+21], "seebeck_coefficient_microvolt_per_K": {"300 K": [786, 588, 390, 193], "600 K": [849, 651, 453, 255], "900 K": [884, 686, 488, 290]}, "seebeck_coefficient_with_scattering_by_density_of_states_microvolt_per_K": {"300 K": [775, 576, 379, 188], "600 K": [852, 654, 455, 259], "900 K": [878, 680, 481, 282]}, "seebeck_coefficient_by_axis_microvolt_per_K": {"a": {"300 K": [790, 592, 393, 198], "600 K": [856, 658, 460, 263], "900 K": [890, 692, 494, 296]}, "c": {"300 K": [770, 572, 373, 172], "600 K": [806, 608, 409, 208], "900 K": [837, 639, 440, 242]}}, "conductivity_over_relaxation_time_1e18_per_ohm_m_s": {"300 K": [0.0064, 0.064, 0.64, 6.1], "600 K": [0.0056, 0.056, 0.56, 5.5], "900 K": [0.0052, 0.052, 0.52, 5.1]}, "conductivity_over_relaxation_time_by_axis_1e18_per_ohm_m_s": {"a": {"300 K": [0.0079, 0.079, 0.78, 7.6], "600 K": [0.0073, 0.073, 0.73, 7.2], "900 K": [0.0069, 0.069, 0.69, 6.9]}, "c": {"300 K": [0.0035, 0.035, 0.35, 3.2], "600 K": [0.0024, 0.024, 0.24, 2.2], "900 K": [0.0018, 0.018, 0.18, 1.7]}}, "fermi_level_below_the_valence_band_top_eV": {"300 K": [-0.18, -0.12, -0.06, 0.01], "600 K": [-0.41, -0.29, -0.17, -0.04], "900 K": [-0.65, -0.47, -0.29, -0.1]}, "conductivity_mass_in_electron_masses": {"300 K": [4.4, 4.4, 4.4, 4.6], "600 K": [5.0, 5.0, 5.0, 5.1], "900 K": [5.4, 5.4, 5.4, 5.5]}, "seebeck_mass_in_electron_masses": {"300 K": [9.6, 9.7, 9.6, 9.0], "600 K": [7.9, 7.9, 7.8, 7.6], "900 K": [6.9, 6.9, 6.9, 6.7]}, "highest_power_factor_over_relaxation_time_1e10_W_per_m_K2_s": {"300 K": 23, "600 K": 36, "900 K": 43}, "doping_at_that_power_factor_per_cm3": {"300 K": 1e+21, "600 K": 1e+21, "900 K": 1e+21}, "seebeck_coefficient_at_that_power_factor_microvolt_per_K": {"300 K": 193, "600 K": 255, "900 K": 290}, "gap_of_these_bands_eV": 3.22}, "structure": {"cell": {"a": 3.116, "c": 15.318}, "sites": [["Na", "3a", 0, 0, 0], ["Rh", "3b", 0, 0, 0.5], ["O", "6c", 0, 0, 0.2337]], "relaxed_in": "r²SCAN", "starting_structure": "a measured one from the Crystallography Open Database"}, "ground_state": {"method": "r²SCAN", "program": "dft", "energy_above_hull_meV_per_atom": 0, "magnetic_order": "none"}, "notes_on_the_results": {"notes": ["The bands are r²SCAN's, corrected by a fit to HSE06's own levels at 64 k-points. Near the edges the fit misses a point that is left out of it by about 2 meV, on average.", "The bands have a gap of 3.22 eV, against a gap of 1.72 eV in r²SCAN with spin–orbit coupling.", "Within 0.3 eV of their top, the valence bands have maxima at a point near k = (0.16, 0, 1.2) (one valley) and at a point near k = (0.26, 0.25, 0.03) (6 valleys, 0.23 eV lower). Here k is in the reciprocal axes of the conventional cell. Valleys with a barrier of under 15 meV between them count as one.", "The highest power factor is sought among the dopings of 10¹⁷ to 10²¹ per cm³ that give the coefficient the carriers' own sign, and leave the Fermi level within 0.5 eV of the gap. At 300, 600 and 900 K it is still rising at one of those limits."]}, "run_times": {"this_property": ["r²SCAN+SOC single point with band energies, 5 runs (4 atoms, 256 k-points): from 5 s (bands at 26 k-points) to 17 s (bands at 150 k-points) on 4 vCPUs (AMD EPYC), summing to 55 s.", "Gaussian-process model of a hybrid's correction to the bands, 3 runs: 1 to 2 s each on 4 vCPUs (AMD EPYC), summing to 4 s.", "HSE06+SOC single point with band energies, 2 runs (4 atoms, 108 k-points, light settings): 21 s (bands at 28 k-points) and 21 s (bands at 20 k-points) on 16 vCPUs (AMD EPYC).", "BoltzTraP2, band interpolation and Boltzmann transport (4 atoms, 5 bands, 297 irreducible k-points): 12 s on 4 vCPUs (AMD EPYC).", "BoltzTraP2, band interpolation and search for valleys (4 atoms, 5 bands, 297 irreducible k-points): 6 s on 4 vCPUs (AMD EPYC).", "Together these used 16 vCPU-minutes."]}}